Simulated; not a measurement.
{"formula": "Ba2Au6GaBi", "space_group": "C2/m", "property": "electric field gradients and quadrupole couplings", "method": {"name": "r²SCAN", "program": "dft", "known_error": "These runs use's own PAW data, which differ from the ground state's."}, "notes": ["Spin–orbit coupling is left out, which can move the gradients at and beside Au and Bi. In our tests it moved some heavy elements' by next to nothing, and Bi's in Bi₂Se₃ by over half."], "caution": "Some of these results are doubtful; see the notes after them.", "structure": {"cell": {"a": 13.164, "b": 5.758, "c": 9.323, "beta": 131.52}, "sites": [["Ba", "4i", 0.2415, 0, 0.7025], ["Au", "4i", 0.2451, 0, 0.0955], ["Au", "8j", 0.0112, 0.2535, 0.7868], ["Ga", "2a", 0, 0, 0], ["Bi", "2d", 0, 0.5, 0.5]], "relaxed_in": "r²SCAN", "starting_structure": "a calculated one from the Alexandria database"}, "values": {"sites": {"Ba": {"Vzz_1e21_V_per_m2": 2.3, "asymmetry": 0.63, "isotope": "137Ba", "quadrupole_coupling_size_MHz": 13.2, "highest_NQR_line_MHz": 6.99}, "Au1": {"Vzz_1e21_V_per_m2": -19.8, "asymmetry": 0.08, "isotope": "197Au", "quadrupole_coupling_size_MHz": 262, "highest_NQR_line_MHz": 131}, "Au2": {"Vzz_1e21_V_per_m2": -16.8, "asymmetry": 0.11, "isotope": "197Au", "quadrupole_coupling_size_MHz": 222, "highest_NQR_line_MHz": 111}, "Ga": {"Vzz_1e21_V_per_m2": 6.22, "asymmetry": 0.61, "isotope": "69Ga", "quadrupole_coupling_size_MHz": 25.7, "highest_NQR_line_MHz": 13.6}, "Bi": {"Vzz_1e21_V_per_m2": 57.7, "asymmetry": 0.88, "Vzz_axis": "at 33° to its shortest bond (to Au)", "isotope": "209Bi", "quadrupole_coupling_size_MHz": 589, "highest_NQR_line_MHz": 91.8}}}, "ground_state": {"method": "r²SCAN", "program": "dft", "energy_above_hull_meV_per_atom": 121, "magnetic_order": "none"}, "notes_on_the_results": {"notes": ["The gradients are for atoms at rest. Vzz is the tensor's principal value of largest size. A coupling is the size of eQVzz/h, for the isotope's tabulated quadrupole moment Q (Stone, IAEA, INDC(NDS)-0833, 2021, and for Bi arXiv:2503.19488). A site's number counts its element's sites in the structure's order.", "By Löwdin's projections in the DFT code, Bi's p orbital along the axis of Vzz holds 1.06 electrons, and the two across it 1.26 each on average. These counts move charge from anions to cations, so they compare only between sites with like neighbours, and to about 0.03 electron. In our tests such counts followed large changes of a gradient, but not always those of about 10%.", "The gradient at Au1 and Au2 is less sure than the known error says. Those of linear gold(I) were 11 to 38% too small, and those of square-planar gold(III) up to 1.9 mm/s off, most of all where the measured one is near zero.", "At Ba, Au1, Au2 and Ga, a coarser mesh of k-points may change the gradient by up to a quarter, or by 0.04 × 10²¹ V/m² where it is small.", "Where the asymmetry is near 1, Vzz's sign and axis say little."]}, "run_times": {"this_property": ["r²SCAN single point with electric field gradients (10 atoms, 1,568 k-points): 2.1 min on 16 vCPUs (Intel Xeon).", "r²SCAN single point with electric field gradients on a coarser k-mesh as a check (10 atoms, 768 k-points): 60 s on 16 vCPUs (Intel Xeon).", "r²SCAN single point (10 atoms, 360 k-points): 19 s on 16 vCPUs (AMD EPYC).", "Together these used 55 vCPU-minutes."]}}